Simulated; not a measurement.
{"step": "CHCHCH* + O* → CHCHC* + OH*", "face": "Rh(100)", "about": "Part of a network of reactions for the thermal atomic layer deposition of Rh on itself. The slab was cut from the crystal at rev-vdW-DF2's lattice (a = 3.811 Å), and is 7.6 Å thick, with its lowest 60% of atoms held. In rev-vdW-DF2 its surface energy is 14% above that of the lowest face that was tried, (111). In rev-vdW-DF2's tests of this slab with Cl, CO and an adatom, a finer k-mesh than the energies' moved an energy of adsorption by up to 0.01 eV (0.6%), a wider cell (where the site was the same) by 0.007 eV (0.4%), and more held layers by 0.02 eV (1.1%), where the percentages are of those energies' mean size.", "method": "Plane-wave PAW DFT in our DFT code. rev-vdW-DF2 made the structures and vibrations, from starts that learned potentials proposed, and r²SCAN+rVV10, optB88-vdW and RPBE are single points on those structures. optB88-vdW is close kin to rev-vdW-DF2, so their agreement shows little, and RPBE has no dispersion, so it binds large fragments too weakly. A star marks what is adsorbed. Each fragment is alone in its cell on a clean face, where a film that grows is crowded and rough. Energies are electronic, with no zero-point energy unless they say so. The slab is Rh80, with its lowest 48 atoms held, in a cell of 1.16 nm² by 22.5 Å, with a dipole correction. Its k-mesh is 2×2 shifted for structures and 3×3 for energies, which are extrapolated from a Gaussian smearing of 0.2 eV. Each energy had a search for lower electronic states. rev-vdW-DF2's also tested for a magnet, and the other methods have spin only where it found one. Wavenumbers are with the slab held still, so by the reduced mass the stretch of a bond to one of its atoms is too low, by up to about half where that atom is much the lighter. Reactants and products are each at their lowest found, and apart, from runs that aren't among those timed here. Atoms count as bonded within 1.22 times the sum of their covalent radii plus 0.1 Å, and hollows of different stacking aren't told apart.", "search": "The learned potential PET-MAD began 18 scans and 40 guesses with the bonds half made, and refined the lowest, which it also tried at 24 other places. Another learned potential climbed from 32 copies of the lowest tops. DFT tried 1 of the lowest paths, and a lower one may exist. Moves between sites and conformers are taken to be faster than the step. One calculator jumped between all these structures, which is the likely cause of any warning on its trajectory's energy.", "known_errors": ["Against 15 barriers of small molecules on Ru, Rh, Ir and NiAl, derived from measurements (three are those of functionals that match molecular beams, one of them RPBE), the mean absolute error was 0.41 eV (46% of the mean size) in rev-vdW-DF2, 0.50 (55%) in r²SCAN+rVV10, 0.35 (39%) in optB88-vdW and 0.16 (18%) in RPBE. On average rev-vdW-DF2 put the 7 from the gas 0.56 eV (77%) too low, the 5 splittings on the surface 0.29 eV (31%) too low and the 3 recombinations 0.28 eV (22%) too high. In rev-vdW-DF2, 29 differences between them of over 0.2 eV (0.87 on average) were 58% off, and 86% had the right sign. So rev-vdW-DF2 missed our pass mark (0.2 eV and 25%, with differences under 50% off and 85% right in sign). RPBE met it. Trends between faces are barely tested. No measured case had a halogen, a precursor or a large ligand, or was on Mo or a silicide.", "A random 162 steps were searched again on PET-MAD alone, about three times as hard and from another seed. In rev-vdW-DF2 its top was over 0.1 eV lower (about 14% of a typical barrier) in 24, and that much higher in 11. Only 10 of the lower ones were converged saddles that lead to the products, and those were at most 0.5 eV lower.", "As a test of the program alone, VASP made r²SCAN+rVV10 single points on the same structures for 1099 steps of smaller fragments without spin. Its barriers differed from our DFT code's by a mean 0.004 eV (0.6% of their mean size), and by at most 0.03."], "outcome": "The top is a saddle that was converged on DFT's forces, with a negative curvature along its mode. DFT relaxations from its two sides gave the structures before and after it. Those could stop at 0.05 eV/Å, so either may be a shelf and no true minimum.", "top_above_the_reactants_eV": {"rev-vdW-DF2": 0.8, "r²SCAN+rVV10": 0.87, "optB88-vdW": 0.84, "RPBE": 0.8, "range": "0.07 eV, 8% of their mean size (0.07 eV without RPBE)"}, "reaction_energy_eV": {"rev-vdW-DF2": 0.24, "r²SCAN+rVV10": 0.2, "optB88-vdW": 0.3, "RPBE": 0.15, "range": "0.15 eV, 67% of their mean size (0.10 eV without RPBE)", "signs": "agree"}, "rates": {"about": "By transition-state theory, at kT/h over the highest in free energy of the top and the two sides, with no tunnelling, diffusion or count of equivalent paths. Where two fragments meet, a constant is per site, and is to be multiplied by both coverages. The adsorbate's atoms vibrate harmonically on a rigid slab, with imaginary modes and those under 50 cm⁻¹ raised to that, which understates the entropy of what is loosely bound.", "°C": [200, 300, 400], "forward": {"rev-vdW-DF2_zero_point_change_to_the_top_eV": -0.12, "rev-vdW-DF2_prefactor_over_the_top_at_300_°C_per_s": "2.1e+12", "log10_rate_constant_per_s": {"rev-vdW-DF2": [5.1, 6.4, 7.3], "r²SCAN+rVV10": [4.3, 5.7, 6.7], "optB88-vdW": [4.6, 6.0, 6.9], "RPBE": [5.0, 6.3, 7.2], "range": [0.8, 0.7, 0.6], "range_without_RPBE": [0.8, 0.7, 0.6]}}, "backward": {"rev-vdW-DF2_zero_point_change_to_the_top_eV": -0.13, "rev-vdW-DF2_prefactor_over_the_top_at_300_°C_per_s": "1.7e+12", "log10_rate_constant_per_s": {"rev-vdW-DF2": [7.7, 8.5, 9.0], "r²SCAN+rVV10": [6.4, 7.4, 8.2], "optB88-vdW": [7.8, 8.6, 9.1], "RPBE": [6.7, 7.6, 8.3], "range": [1.4, 1.2, 0.9], "range_without_RPBE": [1.4, 1.2, 0.9]}}}, "in_rev-vdW-DF2": {"apart": {"CHCHCH*": "C to 2 Rh (×2)", "O*": "O to 4 Rh", "CHCHC*": "C to 3 Rh; C to 1 Rh; C to 2 Rh", "OH*": "O to 2 Rh"}, "along_the_path": {"before": {"eV_against_the_top_on_the_structures_mesh": -0.71, "parting_C5–H6_Å": 1.1, "forming_H6–O7_Å": 2.33, "bonded": "C to 2 Rh (×2); O to 2 Rh"}, "top": {"eV_against_the_top_on_the_structures_mesh": 0.0, "parting_C5–H6_Å": 1.37, "forming_H6–O7_Å": 1.23, "bonded": "C to 2 Rh (×2); C to 1 Rh; O to 2 Rh"}, "after": {"eV_against_the_top_on_the_structures_mesh": -0.56, "parting_C5–H6_Å": 2.8, "forming_H6–O7_Å": 0.98, "bonded": "C to 2 Rh; C to 1 Rh; C to 3 Rh; O to 2 Rh"}}, "at_the_top": {"bonds_to_the_slab_Å": {"C1–Rh(s)": [2.03, 2.06], "C3–Rh(s)": [2.48], "C5–Rh(s)": [1.95, 2.0], "O7–Rh(s)": [1.99, 1.99]}, "own_bonds_Å": {"C1–H2": 1.1, "C1–C3": 1.44, "C3–H4": 1.1, "C3–C5": 1.42, "C5–H6": 1.37, "H6–O7": 1.23}, "bader_charge_e": -0.95, "bader_charges_e": {"C1": -0.22, "H2": 0.06, "C3": -0.06, "H4": 0.07, "C5": -0.38, "H6": 0.42, "O7": -0.83}, "work_function_eV": {"clean": 5.37, "with_it": 5.15}, "d_band_centre_of_the_bonded_atoms_when_clean_eV": -1.69, "largest_move_of_a_slab_atom_Å": 0.13, "wavenumbers_cm-1": "1432i 183 212 343 363 396 414 468 505 520 626 709 837 998 1055 1121 1154 1232 1321 2974 3002", "structure_Å": "C1 0.00 0.00 1.61; H2 -0.03 -0.81 2.35; C3 -0.46 1.30 2.03; H4 -1.10 1.37 2.92; C5 0.06 2.47 1.43; H6 0.03 3.81 1.74; O7 0.02 5.02 1.50; Rh(s) -1.36 -0.21 0.08; Rh(s) 1.34 -0.18 0.09; Rh(s) -1.42 2.49 0.08; Rh(s) 1.44 2.50 0.05; Rh(s) -1.37 5.23 0.10; Rh(s) 1.42 5.22 0.10"}}, "run_times": ["a search for a fragment's poses with the learned potential PET-MAD (86 atoms): 551 s on 16 vCPUs (AMD EPYC).", "a search for a step's saddles with the learned potential PET-MAD (87 atoms): 1,182 s on 16 vCPUs (Intel Xeon).", "rev-vdW-DF2 search for a saddle and its ends in our DFT code, with the learned potential PET-MAD choosing the steps (87 atoms): 819 s on 16 vCPUs (Intel Xeon).", "rev-vdW-DF2 relaxation of a slab in our DFT code (80 atoms): 67 s on 16 vCPUs (Intel Xeon).", "rev-vdW-DF2 single point on a slab in our DFT code, with a search for lower electronic states, 3 runs (80 to 87 atoms): 26 to 820 s each on 16 vCPUs (AMD EPYC, Intel Xeon).", "r²SCAN+rVV10 single point on a slab in our DFT code, with a search for lower electronic states, 2 runs (80 to 87 atoms): 253 to 309 s each on 16 vCPUs (Intel Xeon).", "optB88-vdW single point on a slab in our DFT code, with a search for lower electronic states, 2 runs (80 to 87 atoms): 98 s each on 16 vCPUs (Intel Xeon).", "RPBE single point on a slab in our DFT code, with a search for lower electronic states, 2 runs (80 to 87 atoms): 41 to 47 s each on 16 vCPUs (AMD EPYC, Intel Xeon).", "searches for saddles and their ends with a learned potential, and not DFT (87 atoms): 5 s on one shared H100.", "rev-vdW-DF2 force constants of an adsorbate by finite differences in our DFT code, 2 runs (87 atoms): 509 to 746 s each on 16 vCPUs (AMD EPYC)."]}